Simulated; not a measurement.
{"pair": "Cr–Sr", "atomic_numbers": [24, 38], "series": ["Short-range repulsion between Cr and another atom", "Short-range repulsion between Sr and another atom"], "about": "The energy of two neutral atoms as they're pushed together, over that of the separate atoms in the same method. It sets how an ion scatters and slows in plasma etching, sputtering and implantation. Each value is that of the lowest electronic state found with the nuclei at rest. A real collision can be too fast to stay in that state, and can eject electrons, and in a solid the neighbours change the last few eV.", "method": "All-electron calculations in PySCF, spin-unrestricted, with scalar relativity (spin-free X2C), Gaussian nuclei, density fitting and no spin–orbit coupling. The basis is Dyall's uncontracted all-electron triple-zeta one, to which we added even-tempered diffuse functions, and d and f functions in its gaps. It has no counterpoise correction. Of the functionals, r²SCAN is the main one, and only ωB97M-V has a term for dispersion.", "search": "At each distance r²SCAN searched the spins and the numbers of filled σ, π, δ and φ orbitals, in the like double-zeta basis, with real orbitals and the symmetry C2v. It moved one electron at a time, tried the neighbouring distances' configurations and orbitals, and tried opposite spins on the two atoms. The other methods ranked up to twelve of its configurations within 2 eV of its lowest, in that basis. Its own lowest few and each of theirs were then run in the triple-zeta basis, where each method gives its lowest. They all start from r²SCAN's orbitals, so they can miss a state that it puts higher or lacks, as where Hartree–Fock would part the two spins further, or slide into another of the same symmetry. No solution's stability was tested, so one may be a saddle point, and too high. For each free atom, up to eight within 2 eV were run in every method. A d-block atom was also run from every high-spin filling of its s and d orbitals, and of their hybrids. Under about 100 eV, Hartree–Fock then made a like search of its own for the pair, and gives the lower of its two results. MP2 and CCSD(T) weren't run on that search's states.", "correlated_methods": "CCSD(T) is unrestricted MP2 in the triple-zeta basis, plus the difference between CCSD(T) and MP2 in the double-zeta one, without its highest empty orbitals. For the pair it's the lowest over the configurations that are lowest in r²SCAN, ωB97M-V or MP2. A run with an amplitude over 0.6 has broken down, and isn't counted, for the pair or for an atom. CCSD(T) also needs the same Hartree–Fock determinant in both bases. So under 100 eV it isn't given where a jump in the difference between their MP2 correlation energies suggests otherwise, as at about 0.2% of points. MP2 and CCSD(T) correlate the outer 34 of the 62 electrons, and are given only at distances where a gap still lies between those and the rest. In MP2 tests of four heavy pairs that freeze shallow shells, that raised the repulsion by up to 4% at 20 to 110 eV, and by up to 16% at a few eV.", "formulas": "ZBL, Kr–C and Molière aren't calculations of this pair. They're the general screened Coulomb formulas that simulators of sputtering and implantation use, with the last two on Firsov's screening length, as in SDTrimSP's manual (Mutzke et al., report IPP 2019-02).", "numerical_checks": "A sample of 89 pairs was searched again, about twice as widely. Atoms with open d shells are the hardest to search, and there is one such atom in 39 of those pairs, and two in 14. Of the sample's 1845 distances, the second search was over 0.05 eV lower at 5 (at worst by 0.08 eV, for Mg–La at 2.2 Å, or 4% of its energy of 2.11 eV), and the first at 4 (at worst by 0.12 eV, for Br–Zr at 2 Å, or 7.1% of its energy of -1.67 eV). At 24 test geometries of 12 pairs, a much finer grid, exact integrals on the same density, and dropping fewer nearly dependent functions each moved r²SCAN's repulsion by at most 0.004 eV, and at most 0.7%.", "lab_check": "This sort of pair hasn't been checked against measurements, which we have only for pairs of noble gases. Pairs of noble gases missed our check against 26 curves of 14 pairs, which were fitted to the scattering of fast beams between 1954 and 1974, and mostly come from one review (Leonas, Sov. Phys. Usp. 15, 266 (1973)). At the middles of those curves, from 0.4 to 78 eV, r²SCAN's closest approach is off by a mean 5.4% (the mark was 5%, the signed mean is +3.7% and the worst 13%), CCSD(T)'s by 5.4% and the ZBL formula's by 9.7%. In its changes between pairs, of a mean 0.61 Å, r²SCAN is off by 21% (the mark was a third), with the right sign in 219 of the 222 over 0.1 Å.", "doubts": ["Some of these results are doubtful; see the notes after them."], "free_atoms_in_r²SCAN": {"Cr": {"spin": 6, "highest_filled_level_eV": -3.82}, "Sr": {"spin": 0, "highest_filled_level_eV": -3.58}}, "energies_eV": [{"distance_Å": 0.25, "r²SCAN": 9488.4, "LDA": 9466.2, "PBE0": 9483.3, "ωB97M-V": 9488.1, "Hartree–Fock": 9499.0, "ZBL": 9614.2, "Kr–C": 9517.5, "Molière": 9506.2}, {"distance_Å": 0.3, "r²SCAN": 6275.6, "LDA": 6256.5, "PBE0": 6271.4, "ωB97M-V": 6275.7, "Hartree–Fock": 6286.0, "ZBL": 6240.5, "Kr–C": 6225.7, "Molière": 6433.4}, {"distance_Å": 0.35, "r²SCAN": 4245.2, "LDA": 4230.8, "PBE0": 4242.3, "ωB97M-V": 4246.0, "Hartree–Fock": 4253.0, "MP2": 4249.0, "CCSD(T)": 4249.6, "ZBL": 4227.6, "Kr–C": 4240.4, "Molière": 4556.7}, {"distance_Å": 0.4, "r²SCAN": 2911.7, "LDA": 2900.7, "PBE0": 2909.8, "ωB97M-V": 2912.7, "Hartree–Fock": 2917.0, "MP2": 2913.7, "CCSD(T)": 2914.2, "ZBL": 2961.3, "Kr–C": 2978.6, "Molière": 3333.0}, {"distance_Å": 0.45, "r²SCAN": 2075.5, "LDA": 2066.5, "PBE0": 2074.5, "ωB97M-V": 2076.7, "Hartree–Fock": 2081.0, "MP2": 2077.0, "CCSD(T)": 2077.7, "ZBL": 2130.8, "Kr–C": 2144.6, "Molière": 2495.1}, {"distance_Å": 0.5, "r²SCAN": 1527.6, "LDA": 1518.8, "PBE0": 1527.1, "ωB97M-V": 1528.7, "Hartree–Fock": 1536.0, "MP2": 1527.7, "CCSD(T)": 1529.6, "ZBL": 1567.3, "Kr–C": 1576.1, "Molière": 1900.3}, {"distance_Å": 0.6, "r²SCAN": 870.8, "LDA": 863.6, "PBE0": 870.5, "ωB97M-V": 871.7, "Hartree–Fock": 879.5, "MP2": 870.3, "CCSD(T)": 872.5, "ZBL": 893.0, "Kr–C": 894.4, "Molière": 1143.0}, {"distance_Å": 0.7, "r²SCAN": 518.4, "LDA": 513.1, "PBE0": 518.4, "ωB97M-V": 519.1, "Hartree–Fock": 526.0, "MP2": 518.1, "CCSD(T)": 519.9, "ZBL": 536.0, "Kr–C": 534.5, "Molière": 710.6}, {"distance_Å": 0.8, "r²SCAN": 309.9, "LDA": 305.3, "PBE0": 310.1, "ωB97M-V": 310.7, "Hartree–Fock": 317.9, "MP2": 309.1, "CCSD(T)": 311.1, "ZBL": 334.5, "Kr–C": 332.1, "Molière": 451.9}, {"distance_Å": 0.9, "r²SCAN": 188.0, "LDA": 183.8, "PBE0": 188.3, "ωB97M-V": 188.8, "Hartree–Fock": 196.5, "MP2": 186.6, "CCSD(T)": 189.0, "ZBL": 215.1, "Kr–C": 212.5, "Molière": 292.2}, {"distance_Å": 1.0, "r²SCAN": 119.1, "LDA": 115.7, "PBE0": 119.6, "ωB97M-V": 120.2, "Hartree–Fock": 127.0, "MP2": 118.0, "CCSD(T)": 120.4, "ZBL": 141.7, "Kr–C": 139.1, "Molière": 191.3}, {"distance_Å": 1.1, "r²SCAN": 75.93, "LDA": 72.98, "PBE0": 76.37, "ωB97M-V": 76.79, "Hartree–Fock": 83.84, "MP2": 74.73, "CCSD(T)": 77.12, "ZBL": 95.36, "Kr–C": 92.6, "Molière": 126.5}, {"distance_Å": 1.2, "r²SCAN": 49.13, "LDA": 46.21, "PBE0": 49.44, "ωB97M-V": 49.7, "Hartree–Fock": 56.86, "MP2": 47.53, "CCSD(T)": 50.1, "ZBL": 65.35, "Kr–C": 62.5, "Molière": 84.4}, {"distance_Å": 1.3, "r²SCAN": 31.95, "LDA": 29.23, "PBE0": 32.33, "ωB97M-V": 32.56, "Hartree–Fock": 39.36, "MP2": 30.31, "CCSD(T)": 32.92, "ZBL": 45.54, "Kr–C": 42.63, "Molière": 56.69}, {"distance_Å": 1.4, "r²SCAN": 20.9, "LDA": 18.37, "PBE0": 21.34, "ωB97M-V": 21.54, "Hartree–Fock": 27.82, "MP2": 19.52, "CCSD(T)": 21.9, "ZBL": 32.22, "Kr–C": 29.32, "Molière": 38.3}, {"distance_Å": 1.5, "r²SCAN": 13.82, "LDA": 11.46, "PBE0": 14.29, "ωB97M-V": 14.46, "Hartree–Fock": 20.11, "MP2": 13.04, "CCSD(T)": 14.75, "ZBL": 23.11, "Kr–C": 20.3, "Molière": 26.01}, {"distance_Å": 1.6, "r²SCAN": 9.346, "LDA": 7.158, "PBE0": 9.831, "ωB97M-V": 9.956, "Hartree–Fock": 14.61, "MP2": 8.779, "CCSD(T)": 10.15, "ZBL": 16.8, "Kr–C": 14.14, "Molière": 17.74}, {"distance_Å": 1.8, "r²SCAN": 4.55, "LDA": 3.039, "PBE0": 5.026, "ωB97M-V": 5.242, "Hartree–Fock": 8.123, "MP2": 4.552, "CCSD(T)": 5.345, "ZBL": 9.181, "Kr–C": 6.952, "Molière": 8.352}, {"distance_Å": 2.0, "r²SCAN": 2.431, "LDA": 1.277, "PBE0": 2.908, "ωB97M-V": 3.102, "Hartree–Fock": 4.874, "MP2": 3.453, "CCSD(T)": 3.317, "ZBL": 5.219, "Kr–C": 3.466, "Molière": 3.98}, {"distance_Å": 2.2, "r²SCAN": 1.428, "LDA": 0.574, "PBE0": 1.776, "ωB97M-V": 1.738, "Hartree–Fock": 2.996, "MP2": 1.931, "CCSD(T)": 1.741, "ZBL": 3.062, "Kr–C": 1.747, "Molière": 1.916}, {"distance_Å": 2.4, "r²SCAN": 0.598, "LDA": 0.023, "PBE0": 0.81, "ωB97M-V": 0.754, "Hartree–Fock": 1.919, "MP2": 0.977, "CCSD(T)": 0.753, "ZBL": 1.842, "Kr–C": 0.888, "Molière": 0.93}, {"distance_Å": 2.6, "r²SCAN": 0.03, "LDA": -0.494, "PBE0": 0.197, "ωB97M-V": 0.147, "Hartree–Fock": 1.251, "MP2": 0.375, "CCSD(T)": 0.157, "ZBL": 1.13, "Kr–C": 0.455, "Molière": 0.454}, {"distance_Å": 2.8, "r²SCAN": -0.309, "LDA": -0.758, "PBE0": -0.167, "ωB97M-V": -0.198, "Hartree–Fock": 0.744, "MP2": 0.017, "CCSD(T)": -0.184, "ZBL": 0.704, "Kr–C": 0.234, "Molière": 0.223}], "closest_approach": {"about": "The turning point of a head-on collision with that energy in the centre-of-mass frame, by interpolating each method's energies.", "values": [{"energy_eV": 1, "distance_Å": {"r²SCAN": 2.296, "LDA": 2.065, "PBE0": 2.354, "ωB97M-V": 2.341, "Hartree–Fock": 2.691, "MP2": 2.394, "CCSD(T)": 2.34, "ZBL": 2.651, "Kr–C": 2.365, "Molière": 2.38}, "formulas'_errors_in_%_of_r²SCAN's_distance": {"ZBL": 15.5, "Kr–C": 3.0, "Molière": 3.7}, "of_the_methods_but_Hartree–Fock": {"spread_in_%_of_r²SCAN's_distance": 14.3, "against_ZBL": "all stop the atoms closer together"}}, {"energy_eV": 3, "distance_Å": {"r²SCAN": 1.929, "LDA": 1.803, "PBE0": 1.988, "ωB97M-V": 2.012, "Hartree–Fock": 2.199, "MP2": 2.06, "CCSD(T)": 2.036, "ZBL": 2.208, "Kr–C": 2.042, "Molière": 2.077}, "formulas'_errors_in_%_of_r²SCAN's_distance": {"ZBL": 14.4, "Kr–C": 5.8, "Molière": 7.7}, "of_the_methods_but_Hartree–Fock": {"spread_in_%_of_r²SCAN's_distance": 13.3, "against_ZBL": "all stop the atoms closer together"}}, {"energy_eV": 10, "distance_Å": {"r²SCAN": 1.582, "LDA": 1.529, "PBE0": 1.595, "ωB97M-V": 1.599, "Hartree–Fock": 1.726, "MP2": 1.566, "CCSD(T)": 1.604, "ZBL": 1.771, "Kr–C": 1.697, "Molière": 1.752}, "formulas'_errors_in_%_of_r²SCAN's_distance": {"ZBL": 11.9, "Kr–C": 7.3, "Molière": 10.7}, "of_the_methods_but_Hartree–Fock": {"spread_in_%_of_r²SCAN's_distance": 4.8, "against_ZBL": "all stop the atoms closer together"}}, {"energy_eV": 30, "distance_Å": {"r²SCAN": 1.315, "LDA": 1.294, "PBE0": 1.318, "ωB97M-V": 1.32, "Hartree–Fock": 1.378, "MP2": 1.302, "CCSD(T)": 1.323, "ZBL": 1.421, "Kr–C": 1.394, "Molière": 1.463}, "formulas'_errors_in_%_of_r²SCAN's_distance": {"ZBL": 8.1, "Kr–C": 6.0, "Molière": 11.3}, "of_the_methods_but_Hartree–Fock": {"spread_in_%_of_r²SCAN's_distance": 2.1, "against_ZBL": "all stop the atoms closer together"}}, {"energy_eV": 100, "distance_Å": {"r²SCAN": 1.039, "LDA": 1.032, "PBE0": 1.04, "ωB97M-V": 1.041, "Hartree–Fock": 1.057, "MP2": 1.036, "CCSD(T)": 1.041, "ZBL": 1.088, "Kr–C": 1.081, "Molière": 1.158}, "formulas'_errors_in_%_of_r²SCAN's_distance": {"ZBL": 4.7, "Kr–C": 4.1, "Molière": 11.5}, "of_the_methods_but_Hartree–Fock": {"spread_in_%_of_r²SCAN's_distance": 1.0, "against_ZBL": "all stop the atoms closer together"}}, {"energy_eV": 300, "distance_Å": {"r²SCAN": 0.806, "LDA": 0.803, "PBE0": 0.807, "ωB97M-V": 0.807, "Hartree–Fock": 0.812, "MP2": 0.806, "CCSD(T)": 0.807, "ZBL": 0.824, "Kr–C": 0.822, "Molière": 0.894}, "formulas'_errors_in_%_of_r²SCAN's_distance": {"ZBL": 2.2, "Kr–C": 2.0, "Molière": 10.8}, "of_the_methods_but_Hartree–Fock": {"spread_in_%_of_r²SCAN's_distance": 0.5, "against_ZBL": "all stop the atoms closer together"}}, {"energy_eV": 1000, "distance_Å": {"r²SCAN": 0.574, "LDA": 0.573, "PBE0": 0.574, "ωB97M-V": 0.575, "Hartree–Fock": 0.576, "MP2": 0.574, "CCSD(T)": 0.575, "ZBL": 0.579, "Kr–C": 0.579, "Molière": 0.628}, "formulas'_errors_in_%_of_r²SCAN's_distance": {"ZBL": 0.8, "Kr–C": 0.9, "Molière": 9.2}, "of_the_methods_but_Hartree–Fock": {"spread_in_%_of_r²SCAN's_distance": 0.3, "against_ZBL": "all stop the atoms closer together"}}, {"energy_eV": 3000, "distance_Å": {"r²SCAN": 0.3958, "LDA": 0.3953, "PBE0": 0.3957, "ωB97M-V": 0.3959, "Hartree–Fock": 0.3961, "MP2": 0.3959, "CCSD(T)": 0.3959, "ZBL": 0.3981, "Kr–C": 0.3989, "Molière": 0.4178}, "formulas'_errors_in_%_of_r²SCAN's_distance": {"ZBL": 0.6, "Kr–C": 0.8, "Molière": 5.5}, "of_the_methods_but_Hartree–Fock": {"spread_in_%_of_r²SCAN's_distance": 0.2, "against_ZBL": "all stop the atoms closer together"}}]}, "momentum_transfer_cross_section": {"about": "The classical scattering integral of 1 − cos θ over the impact area, at that energy in the centre-of-mass frame, by our own quadrature. A calculated curve counts only where it's positive, so the pair's attraction is left out. The nuclear stopping is the energy that the moving atom loses to one at rest, integrated over the impact area, and so is that area times half its loss in a head-on collision. It's for the elements' mean masses, and leaves out electronic stopping.", "values": [{"energy_eV": 100, "area_Å²": {"r²SCAN": 3.91, "LDA": 3.85, "PBE0": 3.91, "ωB97M-V": 3.92, "MP2": 3.86, "CCSD(T)": 3.93, "ZBL": 4.38, "Kr–C": 4.3, "Molière": 4.87}, "formulas'_errors_in_%_of_r²SCAN's_area": {"ZBL": 11.9, "Kr–C": 10.0, "Molière": 24.5}, "nuclear_stopping": {"Cr on Sr": {"energy_in_the_laboratory_eV": 159, "eV_Å²": {"r²SCAN": 291.0, "ZBL": 326.0}}, "Sr on Cr": {"energy_in_the_laboratory_eV": 269, "eV_Å²": {"r²SCAN": 491.0, "ZBL": 549.0}}}}, {"energy_eV": 300, "area_Å²": {"r²SCAN": 2.42, "LDA": 2.41, "PBE0": 2.43, "ωB97M-V": 2.43, "MP2": 2.42, "CCSD(T)": 2.43, "ZBL": 2.58, "Kr–C": 2.57, "Molière": 3.01}, "formulas'_errors_in_%_of_r²SCAN's_area": {"ZBL": 6.6, "Kr–C": 6.1, "Molière": 24.2}, "nuclear_stopping": {"Cr on Sr": {"energy_in_the_laboratory_eV": 478, "eV_Å²": {"r²SCAN": 542.0, "ZBL": 578.0}}, "Sr on Cr": {"energy_in_the_laboratory_eV": 806, "eV_Å²": {"r²SCAN": 913.0, "ZBL": 973.0}}}}, {"energy_eV": 1000, "area_Å²": {"r²SCAN": 1.31, "LDA": 1.3, "PBE0": 1.31, "ωB97M-V": 1.31, "MP2": 1.31, "CCSD(T)": 1.31, "ZBL": 1.33, "Kr–C": 1.33, "Molière": 1.58}, "formulas'_errors_in_%_of_r²SCAN's_area": {"ZBL": 1.8, "Kr–C": 1.8, "Molière": 20.7}, "nuclear_stopping": {"Cr on Sr": {"energy_in_the_laboratory_eV": 1593, "eV_Å²": {"r²SCAN": 974.0, "ZBL": 991.0}}, "Sr on Cr": {"energy_in_the_laboratory_eV": 2685, "eV_Å²": {"r²SCAN": 1640.0, "ZBL": 1670.0}}}}, {"energy_eV": 3000, "area_Å²": {"r²SCAN": 0.651, "LDA": 0.649, "PBE0": 0.65, "ωB97M-V": 0.651, "MP2": 0.651, "CCSD(T)": 0.651, "ZBL": 0.66, "Kr–C": 0.662, "Molière": 0.755}, "formulas'_errors_in_%_of_r²SCAN's_area": {"ZBL": 1.4, "Kr–C": 1.8, "Molière": 16.1}, "nuclear_stopping": {"Cr on Sr": {"energy_in_the_laboratory_eV": 4780, "eV_Å²": {"r²SCAN": 1450.0, "ZBL": 1470.0}}, "Sr on Cr": {"energy_in_the_laboratory_eV": 8055, "eV_Å²": {"r²SCAN": 2450.0, "ZBL": 2480.0}}}}]}, "electronic_states": {"about": "In r²SCAN. The screening is the energy as a share of the bare nuclei's repulsion. The spin is the excess of electrons with one spin over those with the other, or 2S. Where S² is well over S(S + 1), the determinant mixes several spin states, and its spin needn't be the true ground state's. Other methods' spins are given where their lowest configuration's differs. A dipole is positive if the second atom's end is. The next configuration's energy is over the lowest's, and is given only where one that was run lies within 1 eV. It has to differ in its numbers of σ, π, δ or φ electrons, or of doubly filled orbitals.", "values": [{"distance_Å": 0.25, "screening": 0.181, "electrons": "26 σ, 24 π, 12 δ", "spin": 0, "S²": 0.0, "highest_filled_level_eV": -4.63, "dipole_D": 0.91, "starts_tried": 12}, {"distance_Å": 0.3, "screening": 0.143, "electrons": "26 σ, 24 π, 12 δ", "spin": 0, "S²": 0.0, "highest_filled_level_eV": -5.37, "dipole_D": 1.39, "next_configuration_eV": 0.89, "starts_tried": 15}, {"distance_Å": 0.35, "screening": 0.113, "electrons": "27 σ, 25 π, 10 δ", "spin": 4, "S²": 6.0, "highest_filled_level_eV": -3.99, "dipole_D": 1.9, "next_configuration_eV": 0.55, "starts_tried": 24}, {"distance_Å": 0.4, "screening": 0.0887, "electrons": "27 σ, 26 π, 9 δ", "spin": 4, "S²": 6.0, "highest_filled_level_eV": -4.72, "dipole_D": 2.56, "next_configuration_eV": 0.3, "starts_tried": 23}, {"distance_Å": 0.45, "screening": 0.0711, "electrons": "27 σ, 26 π, 9 δ", "spin": 4, "S²": 6.01, "highest_filled_level_eV": -4.46, "dipole_D": 1.58, "starts_tried": 19}, {"distance_Å": 0.5, "screening": 0.0582, "electrons": "26 σ, 28 π, 8 δ", "spin": 0, "S²": 0.0, "highest_filled_level_eV": -4.42, "dipole_D": 2.57, "spin_in_other_methods": {"Hartree–Fock": 2}, "next_configuration_eV": 0.78, "starts_tried": 12}, {"distance_Å": 0.6, "screening": 0.0398, "electrons": "26 σ, 28 π, 8 δ", "spin": 0, "S²": 0.0, "highest_filled_level_eV": -5.33, "dipole_D": 2.67, "starts_tried": 8}, {"distance_Å": 0.7, "screening": 0.0276, "electrons": "26 σ, 28 π, 8 δ", "spin": 0, "S²": 0.0, "highest_filled_level_eV": -4.66, "dipole_D": 2.4, "starts_tried": 6}, {"distance_Å": 0.8, "screening": 0.0189, "electrons": "26 σ, 28 π, 8 δ", "spin": 0, "S²": 0.0, "highest_filled_level_eV": -5.47, "dipole_D": 0.96, "starts_tried": 7}, {"distance_Å": 0.9, "screening": 0.0129, "electrons": "26 σ, 28 π, 8 δ", "spin": 0, "S²": 0.0, "highest_filled_level_eV": -5.52, "dipole_D": 0.48, "starts_tried": 15}, {"distance_Å": 1.0, "screening": 0.00907, "electrons": "28 σ, 26 π, 8 δ", "spin": 2, "S²": 2.0, "highest_filled_level_eV": -4.55, "dipole_D": 0.05, "next_configuration_eV": 0.19, "starts_tried": 21}, {"distance_Å": 1.1, "screening": 0.00636, "electrons": "28 σ, 27 π, 7 δ", "spin": 2, "S²": 2.0, "highest_filled_level_eV": -3.88, "dipole_D": -0.17, "next_configuration_eV": 0.4, "starts_tried": 20}, {"distance_Å": 1.2, "screening": 0.00449, "electrons": "28 σ, 28 π, 6 δ", "spin": 0, "S²": 1.0, "highest_filled_level_eV": -3.99, "dipole_D": -0.2, "spin_in_other_methods": {"LDA": 2, "PBE0": 2, "ωB97M-V": 2, "Hartree–Fock": 2, "MP2": 2, "CCSD(T)": 2}, "next_configuration_eV": 0.14, "starts_tried": 20}, {"distance_Å": 1.3, "screening": 0.00316, "electrons": "28 σ, 28 π, 6 δ", "spin": 0, "S²": 1.0, "highest_filled_level_eV": -3.56, "dipole_D": 0.03, "spin_in_other_methods": {"LDA": 2, "PBE0": 2, "ωB97M-V": 2, "Hartree–Fock": 4, "MP2": 2, "CCSD(T)": 2}, "next_configuration_eV": 0.46, "starts_tried": 19}, {"distance_Å": 1.4, "screening": 0.00223, "electrons": "28 σ, 28 π, 6 δ", "spin": 0, "S²": 1.0, "highest_filled_level_eV": -3.24, "dipole_D": 0.4, "spin_in_other_methods": {"LDA": 2, "PBE0": 2, "ωB97M-V": 2, "Hartree–Fock": 4, "CCSD(T)": 2}, "next_configuration_eV": 0.65, "starts_tried": 19}, {"distance_Å": 1.5, "screening": 0.00158, "electrons": "28 σ, 28 π, 6 δ", "spin": 0, "S²": 1.0, "highest_filled_level_eV": -3.0, "dipole_D": 0.92, "spin_in_other_methods": {"LDA": 2, "PBE0": 2, "ωB97M-V": 2, "Hartree–Fock": 4, "CCSD(T)": 2}, "next_configuration_eV": 0.63, "starts_tried": 23}, {"distance_Å": 1.6, "screening": 0.00114, "electrons": "28 σ, 28 π, 6 δ", "spin": 0, "S²": 1.0, "highest_filled_level_eV": -2.88, "dipole_D": 1.58, "spin_in_other_methods": {"LDA": 2, "PBE0": 2, "ωB97M-V": 2, "Hartree–Fock": 6, "MP2": 2, "CCSD(T)": 2}, "next_configuration_eV": 0.26, "starts_tried": 29}, {"distance_Å": 1.8, "screening": 0.000624, "electrons": "29 σ, 27 π, 6 δ", "spin": 4, "S²": 6.16, "highest_filled_level_eV": -2.97, "dipole_D": 4.35, "spin_in_other_methods": {"Hartree–Fock": 6}, "next_configuration_eV": 0.45, "starts_tried": 20}, {"distance_Å": 2.0, "screening": 0.00037, "electrons": "29 σ, 27 π, 6 δ", "spin": 4, "S²": 6.41, "highest_filled_level_eV": -2.69, "dipole_D": 3.86, "spin_in_other_methods": {"Hartree–Fock": 6, "MP2": 6, "CCSD(T)": 6}, "next_configuration_eV": 0.47, "starts_tried": 19}, {"distance_Å": 2.2, "screening": 0.000239, "electrons": "29 σ, 27 π, 6 δ", "spin": 4, "S²": 6.71, "highest_filled_level_eV": -2.39, "dipole_D": 3.27, "spin_in_other_methods": {"PBE0": 6, "ωB97M-V": 6, "Hartree–Fock": 6, "MP2": 6, "CCSD(T)": 6}, "next_configuration_eV": 0.06, "starts_tried": 22}, {"distance_Å": 2.4, "screening": 0.000109, "electrons": "30 σ, 26 π, 6 δ", "spin": 6, "S²": 12.06, "highest_filled_level_eV": -3.15, "dipole_D": 0.61, "next_configuration_eV": 0.3, "starts_tried": 20}, {"distance_Å": 2.6, "screening": 5.95e-06, "electrons": "30 σ, 26 π, 6 δ", "spin": 6, "S²": 12.04, "highest_filled_level_eV": -3.17, "dipole_D": 0.59, "next_configuration_eV": 0.53, "starts_tried": 19}, {"distance_Å": 2.8, "screening": -6.6e-05, "electrons": "30 σ, 26 π, 6 δ", "spin": 6, "S²": 12.04, "highest_filled_level_eV": -3.21, "dipole_D": 0.64, "next_configuration_eV": 0.69, "starts_tried": 23}]}, "convergence_with_the_basis": [{"distance_Å": 0.4, "r²SCAN_eV": {"double_zeta": 2941.7, "triple_zeta": 2911.7, "quadruple_zeta": 2910.0}, "triple_over_quadruple_in_%": 0.1}, {"distance_Å": 0.8, "r²SCAN_eV": {"double_zeta": 313.1, "triple_zeta": 309.9, "quadruple_zeta": 309.2}, "triple_over_quadruple_in_%": 0.2}, {"distance_Å": 1.3, "r²SCAN_eV": {"double_zeta": 32.37, "triple_zeta": 31.95, "quadruple_zeta": 31.84}, "triple_over_quadruple_in_%": 0.3}, {"distance_Å": 2.0, "r²SCAN_eV": {"double_zeta": 2.401, "triple_zeta": 2.431, "quadruple_zeta": 2.399}, "triple_over_quadruple_in_%": 1.4}], "against_VASP": {"about": "How close VASP's PAW files can come. These are other runs than those above: r²SCAN without spin and with Fermi smearing of 0.3 eV, for the pair and its atoms, so that both codes treat spin and occupations alike. The values are free energies. VASP had its PBE-made files, a cubic box of 11 Å and the stated cutoff. Its error is against PySCF with all electrons, and includes those of its frozen cores, its overlapping spheres, its cutoff and its box, and that of PySCF's basis. The box's reached 3.5% in tests with Cs, at 3 eV. VASP's error is given as a percentage only where the all-electron repulsion is over 3 eV. A null is a run that didn't converge or finish, as VASP's may not where its spheres overlap far.", "values": [{"distance_Å": 0.9, "all_electrons_eV": 183.4, "VASP_eV": {"Cr and Sr_sv at 400 eV": 141.1, "Cr_pv and Sr_sv at 400 eV": 203.5, "Cr_sv_GW and Sr_sv_GW at 900 eV": 219.9}, "error_in_%": {"Cr and Sr_sv at 400 eV": -23.1, "Cr_pv and Sr_sv at 400 eV": 10.9, "Cr_sv_GW and Sr_sv_GW at 900 eV": 19.9}}, {"distance_Å": 1.0, "all_electrons_eV": 114.6, "VASP_eV": {"Cr and Sr_sv at 400 eV": 91.65, "Cr_pv and Sr_sv at 400 eV": 133.6, "Cr_sv_GW and Sr_sv_GW at 900 eV": 140.2}, "error_in_%": {"Cr and Sr_sv at 400 eV": -20.0, "Cr_pv and Sr_sv at 400 eV": 16.6, "Cr_sv_GW and Sr_sv_GW at 900 eV": 22.4}}, {"distance_Å": 1.1, "all_electrons_eV": 71.36, "VASP_eV": {"Cr and Sr_sv at 400 eV": 61.46, "Cr_pv and Sr_sv at 400 eV": 92.15, "Cr_sv_GW and Sr_sv_GW at 900 eV": 87.96}, "error_in_%": {"Cr and Sr_sv at 400 eV": -13.9, "Cr_pv and Sr_sv at 400 eV": 29.1, "Cr_sv_GW and Sr_sv_GW at 900 eV": 23.3}}, {"distance_Å": 1.2, "all_electrons_eV": 44.62, "VASP_eV": {"Cr and Sr_sv at 400 eV": 42.61, "Cr_pv and Sr_sv at 400 eV": 62.71, "Cr_sv_GW and Sr_sv_GW at 900 eV": 53.72}, "error_in_%": {"Cr and Sr_sv at 400 eV": -4.5, "Cr_pv and Sr_sv at 400 eV": 40.5, "Cr_sv_GW and Sr_sv_GW at 900 eV": 20.4}}, {"distance_Å": 1.3, "all_electrons_eV": 27.62, "VASP_eV": {"Cr and Sr_sv at 400 eV": 29.1, "Cr_pv and Sr_sv at 400 eV": 39.64, "Cr_sv_GW and Sr_sv_GW at 900 eV": 31.55}, "error_in_%": {"Cr and Sr_sv at 400 eV": 5.4, "Cr_pv and Sr_sv at 400 eV": 43.5, "Cr_sv_GW and Sr_sv_GW at 900 eV": 14.3}}, {"distance_Å": 1.4, "all_electrons_eV": 16.65, "VASP_eV": {"Cr and Sr_sv at 400 eV": 18.8, "Cr_pv and Sr_sv at 400 eV": 23.27, "Cr_sv_GW and Sr_sv_GW at 900 eV": 17.84}, "error_in_%": {"Cr and Sr_sv at 400 eV": 13.0, "Cr_pv and Sr_sv at 400 eV": 39.8, "Cr_sv_GW and Sr_sv_GW at 900 eV": 7.1}}, {"distance_Å": 1.5, "all_electrons_eV": 9.594, "VASP_eV": {"Cr and Sr_sv at 400 eV": 11.4, "Cr_pv and Sr_sv at 400 eV": 12.9, "Cr_sv_GW and Sr_sv_GW at 900 eV": 9.74}, "error_in_%": {"Cr and Sr_sv at 400 eV": 18.8, "Cr_pv and Sr_sv at 400 eV": 34.4, "Cr_sv_GW and Sr_sv_GW at 900 eV": 1.5}}, {"distance_Å": 1.6, "all_electrons_eV": 5.131, "VASP_eV": {"Cr and Sr_sv at 400 eV": 6.432, "Cr_pv and Sr_sv at 400 eV": 6.754, "Cr_sv_GW and Sr_sv_GW at 900 eV": 5.061}, "error_in_%": {"Cr and Sr_sv at 400 eV": 25.4, "Cr_pv and Sr_sv at 400 eV": 31.6, "Cr_sv_GW and Sr_sv_GW at 900 eV": -1.4}}, {"distance_Å": 1.8, "all_electrons_eV": 0.759, "VASP_eV": {"Cr and Sr_sv at 400 eV": 1.333, "Cr_pv and Sr_sv at 400 eV": 1.288, "Cr_sv_GW and Sr_sv_GW at 900 eV": 0.765}}, {"distance_Å": 2.0, "all_electrons_eV": -0.677, "VASP_eV": {"Cr and Sr_sv at 400 eV": -0.465, "Cr_pv and Sr_sv at 400 eV": -0.433, "Cr_sv_GW and Sr_sv_GW at 900 eV": -0.652}}, {"distance_Å": 2.2, "all_electrons_eV": -1.15, "VASP_eV": {"Cr and Sr_sv at 400 eV": -1.091, "Cr_pv and Sr_sv at 400 eV": -1.03, "Cr_sv_GW and Sr_sv_GW at 900 eV": -1.133}}]}, "notes_on_the_results": {"doubts": ["At 1.5, 1.8 Å a coupled-cluster amplitude is over 0.25, so one determinant describes the pair poorly, and MP2 and CCSD(T) are less sure there.", "At 1.4, 1.5 Å MP2 is over 1.5 eV and over 10% from CCSD(T), so its second order isn't enough there."]}, "run_times": ["a free atom's levels in PySCF, in r²SCAN and then Hartree–Fock, to choose its frozen core, 2 runs (1 atoms): 3 to 7 s each on 16 vCPUs (AMD EPYC).", "all-electron runs of a free atom in PySCF: a search of its configurations in r²SCAN, and then LDA, PBE0, ωB97M-V, Hartree–Fock, MP2 and CCSD(T), 2 runs (1 atoms): 36 to 43 s each on 16 vCPUs (AMD EPYC).", "all-electron runs of the pair at each distance in PySCF: a search of its configurations in r²SCAN, and then LDA, PBE0, ωB97M-V, Hartree–Fock, MP2 and CCSD(T) (2 atoms): 8,783 s on 32 vCPUs (AMD EPYC).", "a search of the pair's configurations, in all-electron Hartree–Fock in PySCF (2 atoms): 1,598 s on 16 vCPUs (AMD EPYC).", "all-electron runs of a free atom in PySCF, from each high-spin filling of its s and d orbitals: r²SCAN, LDA, PBE0, ωB97M-V, Hartree–Fock, MP2 and CCSD(T) (1 atoms): 90 s on 16 vCPUs (AMD EPYC).", "all-electron r²SCAN single points without spin in PySCF, of the pair and its atoms (2 atoms): 174 s on 16 vCPUs (AMD EPYC)."]}